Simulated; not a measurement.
{"formula": "BaY4Si5O17", "space_group": "P2_1/m", "property": "point defect", "of": {"defect": "Mg on Y's site", "site": ["Y", "4f", 0.3523, 0.6584, 0.0185]}, "method": {"name": "r²SCAN supercell at one k-point, searched from several starting structures in PBEsol, corrected for its size, and set against HSE06's band edges", "program": "VASP 6.6.1, with our DFT code for the band edges and the permittivity, and pydefect 0.10.1 for the correction", "known_error": "Twenty-four acceptors' levels were 0.26 eV from measured ones on average, and mostly too deep; formation energies were 0.5 eV off for Schottky and Frenkel pairs, nearly all in halides, and a like calculation of neutral oxygen vacancies was 0.8 eV off."}, "notes": ["Charges from +1 to −1 were calculated, in a supercell of 162 atoms whose images lie 10.0 Å apart. There, at one mean-value k-point, away from Γ, VASP relaxed eleven defect structures with PBEsol, and then, with r²SCAN, the best at each charge that the defect held. A relaxation stops, often at its first step in the second functional, once it is predicted to gain under 4 meV more in the first or 8 meV in the second, and that gain is counted. One that runs out of steps may have up to 50 meV left. The size correction (after Kumagai and Oba) uses a static permittivity of 8.8 to 10.8 by axis. Of two sites it is on the one that is lowest at a charge of −1, by 0.05 eV in PBEsol. Its other charges were started only there, and on another site its levels may differ.", "The remaining notes are on the crystal's structure and ground state.", "The gap in r²SCAN is typically 20 to 30% too narrow, by our tests."], "caution": "Some of these results are doubtful; see the notes after them.", "structure": {"cell": {"a": 5.542, "b": 19.794, "c": 6.881, "beta": 106.65}, "sites": [["Ba", "2e", 0.2433, 0.25, 0.3107], ["Y", "4f", 0.3011, 0.0389, 0.6182], ["Y", "4f", 0.3523, 0.6584, 0.0185], ["Si", "2e", 0.0644, 0.25, 0.7807], ["Si", "4f", 0.1968, 0.0608, 0.0956], ["Si", "4f", 0.2284, 0.6358, 0.4927], ["O", "2a", 0, 0, 0], ["O", "2e", 0.3559, 0.25, 0.9186], ["O", "2e", 0.8665, 0.25, 0.9142], ["O", "4f", 0.0184, 0.1837, 0.6304], ["O", "4f", 0.0437, 0.1284, 0.1151], ["O", "4f", 0.1031, 0.5635, 0.5188], ["O", "4f", 0.3624, 0.6735, 0.703], ["O", "4f", 0.3696, 0.0732, 0.9412], ["O", "4f", 0.3741, 0.0342, 0.3131], ["O", "4f", 0.4194, 0.6295, 0.3516]], "relaxed_in": "r²SCAN", "starting_structure": "a calculated one from the Materials Project"}, "values": {"host_band_gap_eV": 6.64, "stable_charges": [0, -1], "transition_levels": [{"charges": "0/-1", "above_valence_band_eV": 1.3, "below_conduction_band_eV": 5.34}], "formation_energy_with_fermi_level_at_valence_band_top_eV": {"+1": 2.12, "0": 2.04, "-1": 3.35}, "formation_energy_with_fermi_level_in_mid_gap_eV": 0.03, "growth_for_these_energies": {"favours_the_defect": "most", "chemical_potentials_from_elements_at_0_K_eV": {"Mg": -5.11, "Y": -8.5}, "in_equilibrium_with": ["O₂ gas at 1000 K and 1 bar", "solid Y₂Si₂O₇ from the Materials Project", "solid MgSiO₃ from the Materials Project"]}, "unpaired_electrons": {"0": 1, "-1": 0}, "capture_of_a_carrier": {"charge_before": 0, "captures": "electron", "zero_phonon_line_eV": 5.34, "relaxation_energy_eV": 1.27, "mean_phonon_energy_meV": 79, "huang_rhys_factor": 16.0, "classical_barrier_to_nonradiative_capture_eV": 3.28, "emission_peak_if_radiative_eV": 4.07, "emission_width_at_300_K_eV": 0.78}}, "ground_state": {"method": "r²SCAN", "program": "our DFT code", "energy_above_hull_meV_per_atom": 0, "magnetic_order": "none"}, "notes_on_the_results": {"notes": ["Aligned by the mean electrostatic potential, HSE06's valence-band top lies 0.81 eV below r²SCAN's, and its conduction-band bottom 0.28 eV above r²SCAN's, whose gap is 5.56 eV with the supercell's settings. Unless it is said below, a deep level stays put while those edges move, so its depth changes by that edge's shift.", "No positive state was found to be stable in the gap (though the crossing (+1/0) lies only 0.08 eV inside the valence band).", "At a charge of −1, it has 6 O at 2.05 to 2.48 Å, where Y had 6 O at 2.20 to 2.39 Å. At a charge of 0, with one unpaired electron and 64% of the atoms' spin on one O, it has 6 O at 2.06 to 2.21 Å, where Y had 6 O at 2.20 to 2.39 Å.", "At a charge of 0 the defect can capture an electron from the conduction-band bottom, which frees 5.34 eV. The atoms then move, by 3.1 amu^½ Å in mass-weighted distance, and give 1.27 eV to phonons, so the emission peaks at 4.07 eV. Of that relaxation, 0.27 eV is the correction for the cell's size, mostly for the ions' polarisation beyond it. The motion and its forces are only those within the cell. By the forces that set off that motion, the phonons' mean energy is 79 meV, and so the Huang–Rhys factor is 16. That makes the band 0.75 eV wide at half its height in the cold, and 0.78 eV at 300 K. The two states' parabolas cross 3.3 eV up, which is the classical barrier to capture without light. Any error in HSE06's gap passes into these energies. Stiff modes rule the phonons' mean energy, so the Huang–Rhys factor is a lower bound. The electron is taken from its band's edge, though by this method it first traps itself in this crystal, by 0.44 eV, which would lower the zero-phonon line by as much. In our tests in GaN, this method's emission peaks were 0.15 to 0.9 eV too low.", "O₂ is taken as no richer than at 1000 K and 1 bar, and all else is at 0 K. With the Fermi level less than 3.29 eV below the conduction-band bottom its energy is below zero, so it would form until it had pushed the Fermi level back.", "At a charge of +1, where it isn't stable, the last carriers may be the band's own, which only so small a cell holds near the defect. Only the nearest neighbours are listed, so longer bonds may be left out. HSE06 often makes so wide a gap too narrow, by a few tenths of an eV or, in the widest, by over 2 eV, so levels may lie further from one edge or both than is given, and one just inside the true gap may be missed. The edges' error also passes into the formation energies of charged states, and of those with a shallow or localised carrier."]}, "run_times": {"this_property": ["Our DFT code, r²SCAN single point (54 atoms, 12 k-points): 11 s on 16 vCPUs (AMD EPYC).", "Our DFT code, HSE06 single point with band energies (54 atoms, 10 k-points, bands at 2 k-points): 4.4 min on 32 vCPUs (AMD EPYC).", "Our DFT code, r²SCAN single point with band energies (54 atoms, 24 k-points, bands at 4 k-points): 20 s on 16 vCPUs (AMD EPYC).", "Our DFT code, r²SCAN DFPT Γ-point phonons, permittivity and Born charges with their ground state (54 atoms, 12 k-points, further k-points of its own for the field's response): 5.2 min on 16 vCPUs (AMD EPYC).", "pydefect, finite-size charge corrections, 13 runs: 3 to 4 s each on 4 vCPUs, summing to 45 s.", "Its runs, timed or not, include those on the perfect crystal, and any on an element, but not those behind its hull of competing phases."]}}